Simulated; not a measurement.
{"formula": "SrAl2(P2O7)2", "space_group": "P-1", "property": "spin–orbit splittings at the band edges", "method": {"name": "r²SCAN with spin–orbit coupling", "program": "dft", "known_error": "In our tests on 11 semiconductors with no atom heavier than tellurium, r²SCAN's split-off energies were typically 5% under the measured ones (in Carrier and Wei, arXiv:cond-mat/0403409), while its gaps are usually too narrow, and its spin splittings have had only one test against measurement (Sakano et al., arXiv:1205.3005)."}, "notes": ["The bands, and so the gap, were made self-consistent with spin–orbit coupling, with no atom moved.", "The crystal has an inversion, which with time reversal keeps every level twofold, so no band's spins are split.", "Coordinates of k are in the reciprocal axes of the conventional cell.", "The remaining notes are on the crystal's structure and ground state.", "The gap in r²SCAN is typically 20 to 30% too narrow, by our tests."], "values": {"r²SCAN_gap_without_the_coupling_eV": 6.12, "r²SCAN_gap_with_the_coupling_eV": 6.12, "valence_top_at": "near k = (−0.06, 0.26, 0.29)", "conduction_bottom_at": "Γ", "valence_spin_splitting_meV": 0, "valence_spin_splitting_coefficient_α_eV_Å": 0, "conduction_spin_splitting_meV": 0, "conduction_spin_splitting_coefficient_α_eV_Å": 0}, "structure": {"cell": {"a": 4.694, "b": 6.964, "c": 7.624, "alpha": 89.66, "beta": 87.01, "gamma": 74.29}, "sites": [["Sr", "1a", 0, 0, 0], ["Al", "1b", 0, 0, 0.5], ["Al", "1e", 0.5, 0.5, 0], ["P", "2i", 0.0257, 0.3796, 0.2474], ["P", "2i", 0.3875, 0.2333, 0.6946], ["O", "2i", 0.0937, 0.1845, 0.3436], ["O", "2i", 0.1407, 0.6434, 0.916], ["O", "2i", 0.1803, 0.0976, 0.6953], ["O", "2i", 0.1987, 0.451, 0.6364], ["O", "2i", 0.3023, 0.442, 0.2011], ["O", "2i", 0.358, 0.8205, 0.4378], ["O", "2i", 0.4762, 0.2502, 0.8851]], "relaxed_in": "r²SCAN", "starting_structure": "a guess, made by putting other elements into another crystal's structure, and relaxing or resizing it with learned potentials"}, "ground_state": {"method": "r²SCAN", "program": "dft", "energy_above_hull_meV_per_atom": 0, "magnetic_order": "none"}, "notes_on_the_results": {"notes": ["Without the coupling, neither edge is a threefold level that lies clear of the other bands, so no split-off energy is given."]}, "run_times": {"this_property": ["r²SCAN+SOC single point with band energies (21 atoms, 40 k-points, with a search for the band edges over many further k-points): 18 s on 16 vCPUs (AMD EPYC)."]}}